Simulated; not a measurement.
{"formula": "AgPb2TeO6", "space_group": "R3", "property": "plasma frequency and Fermi velocity", "method": {"name": "r²SCAN", "program": "The DFT code and BoltzTraP2 26.3.1", "known_error": "In our tests on 28 metals, its plasma frequencies missed the measured ones by 13% in the median and were mostly too high, most of all in the magnets Fe and FeSn, at 1.7 and 2.6 times the measured."}, "notes": ["BoltzTraP2 interpolated the bands from 690 irreducible k-points. The sums over the Fermi surface are at 300 K, without spin–orbit coupling. The plasma frequency is Drude's, unscreened. All electrons are taken to have one mean free path λ, which isn't calculated. Correlations that make electrons heavier are left out.", "These are the figures of the magnetic order that is given, and can change much with that order.", "The remaining notes are on the crystal's structure and ground state.", "Without a U, r²SCAN can turn an insulating oxide or halide with moments into a metal.", "r²SCAN can give a metal moments that are too large, or that the real one lacks, and can choose the wrong order."], "caution": "Some of these results are doubtful; see the notes after them.", "structure": {"cell": {"a": 5.868, "c": 14.86}, "sites": [["Ag", "3a", 0, 0, 0], ["Pb", "3a", 0, 0, 0.2543], ["Pb", "3a", 0, 0, 0.7696], ["Te", "3a", 0, 0, 0.4772], ["O", "9b", -0.0231, 0.73, 0.3918], ["O", "9b", 0.0229, 0.4343, 0.2113]], "relaxed_in": "r²SCAN", "starting_structure": "a calculated one from the Alexandria database"}, "values": {"plasma_frequency_eV": 0.56, "rms_fermi_velocity_1e5_m_per_s": 1.36, "resistivity_times_mean_free_path_1e-16_ohm_m2": 258, "lowest_plasma_frequency_eV": 0.23, "highest_plasma_frequency_eV": 0.67, "resistivity_times_mean_free_path_along_best_axis_1e-16_ohm_m2": 193, "resistivity_times_mean_free_path_along_worst_axis_1e-16_ohm_m2": 787, "spin_polarisation_of_current_percent": -62}, "ground_state": {"method": "r²SCAN", "program": "dft", "energy_above_hull_meV_per_atom": 81, "magnetic_order": "ferromagnetic", "kind_of_order_is_decided_in_this_method": false}, "notes_on_the_results": {"notes": ["The plasma frequency is 0.67 eV in the ab plane and 0.23 along c, with a root mean square of 0.56.", "The resistivity times λ is 193 × 10⁻¹⁶ Ω m² in the ab plane and 787 along c, with a harmonic mean of 258.", "The mean plasma frequency is 0.24 eV for the majority spin and 0.51 eV for the minority spin, which add in squares. In these sums the two spins have 0.07 and 0.03 states per eV and atom, with root-mean-square velocities of 0.69 and 2.33 × 10⁵ m/s. With one relaxation time, the current's spin polarisation is 62%, in favour of the minority spin.", "In this method it has few carriers, whose number rests on a slight overlap of the bands, so these figures are only rough.", "The remaining notes are on the crystal's structure and ground state.", "The crystal's relaxation moved far from the starting structure.", "The magnetic order is undecided, since the lowest states are too close to rank with confidence."]}, "run_times": {"this_property": ["r²SCAN single point with band energies, 5 runs (10 atoms, 784 k-points, spin-polarised): from 19 s (bands at 226 k-points) to 82 s (bands at 320 k-points) on 16 vCPUs, summing to 4.6 min.", "BoltzTraP2, band interpolation and Boltzmann transport, 3 runs (10 atoms, 6 bands): from 3 s (90 irreducible k-points) to 4 s (690 irreducible k-points) on 4 vCPUs (AMD EPYC), summing to 10 s.", "Together these used 74 vCPU-minutes."]}}